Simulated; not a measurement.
{"formula": "CuFe2V3O12", "space_group": "P-1", "property": "magnetic ground state among collinear orders", "method": {"name": "r²SCAN+U (U = 2.5 eV on Fe and 1 eV on V)", "program": "dft", "known_error": "On oxides and halides with a U in our tests, it told rightly whether a magnet has a net moment or is an antiferromagnet in 158 of 184, missed measured ordered moments by 0.3 μB on average, and gave an order to 10 of 11 that really have none. Its competing phases and elements may have used any of our builds. Put on one zero, their energies agreed within 0.13 meV per atom in nine of ten, but about one magnetic run in fifty ended in another state."}, "notes": ["The moments are spins alone, and a site's is that within a sphere whose radius is about 0.4 of its atom's shortest bond.", "A label such as Fe1 counts that element's sites, in the structure's order.", "r²SCAN binds monovalent Cu in oxides too weakly against divalent Cu and the metal, by about 0.1 eV for each Cu atom in our test against measurement. So it makes Cu₂O unstable against CuO and Cu, though the real one is stable.", "In our tests on oxides, the gap in r²SCAN with a U missed measured ones by 0.5 eV on average, and was about as often too wide as too narrow."], "caution": "Some of these results are doubtful; see the notes after them.", "structure": {"cell": {"a": 6.628, "b": 8.056, "c": 9.735, "alpha": 106.55, "beta": 102.49, "gamma": 102.08}, "sites": [["Cu", "2i", 0.2516, 0.2365, 0.2452], ["Fe", "2i", 0.1209, 0.5678, 0.3901], ["Fe", "2i", 0.4488, 0.2913, 0.9884], ["V", "2i", 0.0905, 0.7767, 0.1109], ["V", "2i", 0.265, 0.8321, 0.7303], ["V", "2i", 0.3826, 0.4044, 0.6682], ["O", "2i", -0.0001, 0.7167, 0.7245], ["O", "2i", 0.0811, 0.6578, 0.2307], ["O", "2i", 0.1609, 0.2803, 0.0139], ["O", "2i", 0.167, 0.4779, 0.5865], ["O", "2i", 0.1629, 0.0005, 0.2135], ["O", "2i", 0.27, 0.7356, 0.0131], ["O", "2i", 0.2621, 0.8029, 0.5531], ["O", "2i", 0.3144, 0.0493, 0.8244], ["O", "2i", 0.3413, 0.1981, 0.5768], ["O", "2i", 0.3686, 0.4812, 0.3521], ["O", "2i", 0.423, 0.4393, 0.8591], ["O", "2i", 0.5, 0.231, 0.1864]], "relaxed_in": "r²SCAN+U (U = 2.5 eV on Fe and 1 eV on V)", "starting_structure": "a calculated one from the Materials Project"}, "values": {"magnetic_order": "antiferromagnetic", "kind_of_order_is_decided_in_this_method": true, "net_moment_μB_per_formula_unit": 0.0, "site_moments_μB": {"Cu": [0.05, -0.05], "Fe1": [3.87, -3.87], "Fe2": [3.94, -3.94], "O1": [0.04, -0.04], "O2": [0.12, -0.12], "O3": [0.08, -0.08], "O4": [0.04, -0.04], "O6": [0.08, -0.08], "O7": [0.06, -0.06], "O8": [0.05, -0.05], "O10": [0.05, -0.05], "O12": [0.05, -0.05]}, "list_of_orders": [{"order": "the ground state's order (spins opposed in all of the Fe2–Fe2 pairs at 3.20 Å, all of the Fe1–Fe1 pairs at 3.22 Å, all of the Fe1–Fe2 pairs at 4.85 Å, all of the Fe2–Fe2 pairs at 4.95 Å and none of the Fe1–Fe2 pairs at 5.07 Å)", "energy_meV_per_magnetic_atom": -10.8}, {"order": "spins opposed in all of the Fe2–Fe2 pairs at 3.20 Å, all of the Fe1–Fe1 pairs at 3.22 Å, all of the Fe1–Fe2 pairs at 4.85 Å, none of the Fe2–Fe2 pairs at 4.95 Å and none of the Fe1–Fe2 pairs at 5.07 Å", "energy_meV_per_magnetic_atom": -10.7}, {"order": "spins opposed in all of the Fe2–Fe2 pairs at 3.20 Å, none of the Fe1–Fe1 pairs at 3.22 Å, all of the Fe1–Fe2 pairs at 4.85 Å, none of the Fe2–Fe2 pairs at 4.95 Å and none of the Fe1–Fe2 pairs at 5.07 Å", "energy_meV_per_magnetic_atom": -9.8}, {"order": "parallel spins", "energy_meV_per_magnetic_atom": 0}]}, "ground_state": {"method": "r²SCAN+U", "program": "dft", "energy_above_hull_meV_per_atom": 48}, "notes_on_the_results": {"notes": ["By their coarse meshes of k-points, the list's energies can be several meV off.", "Spins are opposed in all of the Fe2–Fe2 pairs at 3.22 Å and in all of the Fe1–Fe1 pairs at 3.23 Å.", "This is the lowest state found from 35 collinear starts. The list's distances and energies, per Fe, are from rougher runs with fewer k-points, on the structure relaxed from parallel spins. With the two compared states relaxed and with the full k-points, this state lies 11.4 meV per Fe below parallel spins. The list leaves out further states, from −9.6 up."]}}